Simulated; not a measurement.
{"formula": "Sc5Ge3", "space_group": "P6_3/mcm", "property": "relaxed structure and ground state", "method": {"name": "MS2", "program": "VASP 6.6.1", "in_general": "The crystal is relaxed with density functional theory in VASP, a plane-wave PAW code, using MS2, a meta-GGA functional, with spin. DFT starts from a learned potential's guess (PET-MAD or PET-OMat) where that lies near the starting structure, and from the starting structure too where the guess goes far. A few collinear magnetic orders are tried wherever a moment survives, and the relaxation keeps the starting symmetry unless such an order lowers it. All this is at 0 K, for perfectly ordered crystals, without zero-point energy, spin–orbit coupling, a Hubbard U or long-range dispersion forces. VASP gives the energies, forces and stresses, and our own optimiser moves the atoms and the cell, with the stress corrected for the finite cutoff. In our tests, runs on one structure settled in states up to 0.17 eV per atom apart, and volumes were up to 8% too small."}, "structure": {"cell": {"a": 7.914, "c": 5.859}, "sites": [["Sc", "4d", "1/3", "2/3", 0], ["Sc", "6g", 0.2403, 0, 0.25], ["Ge", "6g", 0.6053, 0, 0.25]], "relaxed_in": "MS2", "starting_structure": "a calculated one from the Materials Project", "before_relaxation": {"space_group": "P6_3/mcm", "cell": {"a": 7.943, "c": 5.912}, "sites": [["Sc", "4d", "1/3", "2/3", 0], ["Sc", "6g", 0.2408, 0, 0.25], ["Ge", "6g", 0.6067, 0, 0.25]]}}, "values": {"volume_Å3_per_atom": 19.87, "density_g_per_cm3": 4.63, "formation_energy_eV_per_atom": -0.884, "band_gap_eV": 0.0, "magnetic_order": "none"}, "notes_on_the_results": {"notes": ["Relaxed Sc₅Ge₃: space group P6_3/mcm, 16 atoms in the primitive cell, 19.87 Å³ per atom, 4.63 g/cm³", "Neighbours: Sc1 has 6 Ge at 2.84 Å and 8 Sc (2 at 2.93 and 6 at 3.40 Å). Sc2 has 5 Ge (2 at 2.73, 1 at 2.89 and 2 at 3.17 Å) and 10 Sc (2 at 3.29, 4 at 3.40 and 4 at 3.49 Å). Ge has 9 Sc at 2.73 to 3.17 Å. The shortest Ge–Ge distance is 3.37 Å.", "Formation energy: −0.884 eV per atom, from hcp Sc (space group P6_3/mmc, ferromagnetic in MS2, unlike the real metal) and Ge (space group Fd-3m).", "Magnetism: no moments. No lower state came from starting with parallel spins.", "Band gap (MS2): none, so it is a metal. The density of states at the Fermi level, averaged over about 0.1 eV, is 0.55 per eV per atom."]}, "run_times": {"this_calculation": ["VASP, MS2 single point, 3 runs (16 atoms, light settings): from 9.9 min (96 k-points) to 21 min (96 k-points, spin-polarised) on 4 vCPUs (AMD EPYC), summing to 44 min.", "VASP, MS2 single point (16 atoms, 175 k-points): 4.2 min on 16 vCPUs (AMD EPYC).", "The learned potential PET-OMat, finite-difference Hessian to precondition DFT's relaxation (16 atoms): 10 s on 4 vCPUs (AMD EPYC).", "VASP, MS2 relaxation (16 atoms, 80 k-points, 3 steps): 7.6 min on 16 vCPUs (Intel Xeon).", "VASP, MS2 single point with band energies (16 atoms, 175 k-points, bands at 64 k-points): 2.1 h on 16 vCPUs (AMD EPYC).", "Together these used 40 vCPU-hours."]}}